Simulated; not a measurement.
{"formula": "Cs2FeCuH6", "space_group": "P-3m1", "property": "band gap and magnetic moments under pressure", "method": {"name": "r²SCAN, from cells of slightly less and more volume with the shape and atoms relaxed, at 0 K", "program": "dft", "known_error": "In our tests of r²SCAN on nine mostly stiff crystals without moments, the gap's dE/d ln V was on average 1.0 eV from the measured one and its dE/dP 7 meV per GPa, though a soft crystal's error per GPa can be many times that, and those tests say nothing of a magnet's slopes."}, "notes": ["The remaining notes are on the crystal's structure and ground state.", "r²SCAN can choose the wrong magnetic order, or give one to a crystal that really has none.", "r²SCAN puts the magnetic metals Cr, Fe and Co too low in energy beside many of their compounds, so this crystal's energy above the hull may be too high."], "caution": "Some of these results are doubtful; see the notes after them.", "values": {"gap_slope_with_pressure_meV_per_GPa": -13.5, "gap_slope_with_log_volume_eV": 0.33, "least_direct_gap_slope_with_log_volume_eV": 0.55, "log_moment_slope_with_log_volume": 0.29, "hydrostatic_bulk_modulus_GPa": 24.2}, "structure": {"cell": {"a": 6.203, "c": 4.741}, "sites": [["Cs", "2d", "1/3", "2/3", 0.2741], ["Fe", "1a", 0, 0, 0], ["Cu", "1b", 0, 0, 0.5], ["H", "6i", 0.1182, 0.8818, 0.7859]], "relaxed_in": "r²SCAN", "starting_structure": "a calculated one, made by putting other elements into a structure from the Materials Project or the Crystallography Open Database and relaxing it with the learned potential PET-OMat"}, "ground_state": {"method": "r²SCAN", "program": "dft", "energy_above_hull_meV_per_atom": 15, "band_gap_eV": 0.93, "magnetic_order": "antiferromagnetic"}, "notes_on_the_results": {"notes": ["With 2% less and more volume (steps of 0.02 in ln V), and the shape and atoms relaxed, in the same magnetic order, the pressure changes by +0.50 and −0.47 GPa, which is a bulk modulus of 24.2 GPa. Each 1% of volume changes a by 0.41% and c by 0.17%.", "The r²SCAN gap changes by −7 meV when squeezed and by +6 meV when stretched, so dE/d ln V is 0.33 eV and dE/dP is −13.5 meV per GPa.", "The least direct gap changes by −12 meV when squeezed and by +10 meV when stretched, so its dE/d ln V is 0.55 eV and its dE/dP is −22.6 meV per GPa.", "The integral of the spin density's size, which is 0.15 μB per atom, changes by −0.59% when squeezed and by +0.56% when stretched, so d ln m/d ln V is 0.29.", "Its elastic constants didn't settle whether the structure is mechanically stable, and these results are for it with its symmetry kept.", "A slope of under 1 eV in the volume is within the method's error, so even its sign is unsure.", "The remaining notes are on the crystal's structure and ground state.", "In its magnetic order, a distortion strains the crystal by up to 0.4% and shifts atoms by up to 0.04 Å, which is averaged out in the structure that is given.", "Without a U, the gap in r²SCAN of a compound with moments on an open d shell can be several times too narrow."]}, "run_times": {"this_property": ["r²SCAN relaxation in a fixed cell, 7 runs (20 atoms, 144 k-points, spin-polarised): from 16 s (1 step) to 83 s (4 steps) on 16 vCPUs (Intel Xeon), summing to 5.6 min.", "r²SCAN single point with band energies, 3 runs (20 atoms, 144 k-points, bands at 46 k-points, spin-polarised): 14 to 29 s each on 16 vCPUs, summing to 63 s.", "Together these used 1.8 vCPU-hours."]}}